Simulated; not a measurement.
{"material": "amorphous Hf₇₀Al₁₆Si₈Ba₆ oxide", "family": "amorphous high-κ oxides", "design": {"base": "Hf", "second": "Si", "second_percent": 8, "third": "Al", "third_percent": 16, "fourth": "Ba", "fourth_percent": 6, "nitrogen": 0}, "nominal_atomic_percent": {"Al": 5.59, "Ba": 2.1, "Hf": 24.48, "O": 65.03, "Si": 2.8}, "method": "The learned potential PET-MAD-S 1.6 cooled 6 melts of about 101 atoms (starting temperature 4300 to 4500 K) at 95 to 290 K/ps, with its pressure corrected to DFT's, to 45% of their starting temperature, and then to 300 K in a few ps. r²SCAN+rVV10 then relaxed each glass's atoms and volume at 0 K. Springs kept the hot anions from pairing. So fast a quench leaves more disorder than a real glass has, and the composition may really crystallise or unmix. VASP then calculated the cells in r²SCAN+rVV10 at one k-point, without spin. A cell counts as relaxed if no force is over 0.15 eV/Å. A learned potential proposes how the ions follow a strain or a field, and directions in which it slides are pinned. That can leave one cell's modulus a fifth too high. The moduli are Voigt's averages, an upper bound. Neighbours are counted within 1.32 times the cation's usual distance to its three nearest anions, and their means are over the cations. The mean bond length averages each kind of bond's median. The formation energy is from the elements' crystals and molecules, whose runs had their own cutoff and k-meshes, with no correction. The electrons' responses are plain r²SCAN's. The spectrum is of independent electrons on a finer mesh, with the empty bands raised by HSE06's shift. Tauc's line is fitted where α is 30,000 to 200,000 per cm, and no gap is given where it ends well below the cells' lowest transitions. The index is at 633 nm, from ε∞ in a finite field, with that spectrum's dispersion.", "check_against_measurements": {"summary": "Against measurements on dense films and bulk glasses of oxides and oxynitrides, this method's mean error, and its root-mean-square error in a change, were: density 1% low and 5% (45 cases); Young's modulus 18% low and 21% (29 cases); index 1% high and 3% (34 cases); dielectric constant κ 3% low and 37% (76 cases); Tauc gap 13% low and 23% (31 cases, and 1 with no value). Over amorphous materials of all sorts, they were 1% high and 2% for 50 bond lengths, and 1% high and 13% for 53 coordination numbers. No formation energy or thermal conductivity was compared.", "properties": {"density": {"bar": "met", "least_change_taken_as_resolved": "12%"}, "Young's modulus": {"bar": "missed, with an error in a change of 21% (23% among films), against a bar of 11% and 64% for predicting no change", "least_change_taken_as_resolved": "26%"}, "refractive index": {"bar": "missed, with an error in a change of 4.1% among films, against a bar of 3.5% and 19% for predicting no change", "least_change_taken_as_resolved": "7%"}, "dielectric constant κ": {"bar": "missed, with an error in a change of 37% (45% among films), against a bar of 15% and 90% for predicting no change", "least_change_taken_as_resolved": "57%"}, "Tauc gap": {"bar": "missed, with an error in a change of 23%, against a bar of 9% and 39% for predicting no change", "least_change_taken_as_resolved": "26%"}, "mean bond length": {"bar": "missed, with an error in a change of 2.7% among films, against a bar of 2% and 22% for predicting no change", "least_change_taken_as_resolved": "4%"}, "mean coordination number": {"bar": "missed, with an error in a change of 13% (15% among films), against a bar of 10% and 69% for predicting no change", "least_change_taken_as_resolved": "17%"}}}, "density_g_per_cm3": {"mean": 7.867, "standard_error": 0.044, "cells": 6}, "youngs_modulus_gpa": {"mean": 133.382, "standard_error": 3.265, "cells": 6}, "refractive_index": {"mean": 1.976, "standard_error": 0.004, "cells": 4}, "static_dielectric_constant": {"mean": 15.881, "standard_error": 0.594, "cells": 4}, "tauc_gap_ev": {"mean": 5.653, "standard_error": 0.053, "cells": 4}, "mean_coordination": {"mean": 6.085, "standard_error": 0.045, "cells": 6}, "mean_bond_length_angstrom": {"mean": 2.112, "standard_error": 0.007, "cells": 6}, "formation_energy_ev_per_atom": {"mean": -3.581, "standard_error": 0.006, "cells": 6}, "reuss_lower_bound_on_youngs_modulus_gpa": 118.119, "neighbours": {"Al": {"O": {"number": 4.588, "median_distance_angstrom": 1.797}}, "Ba": {"O": {"number": 8.846, "median_distance_angstrom": 2.874}}, "Hf": {"O": {"number": 6.412, "median_distance_angstrom": 2.108}}, "O": {"Al": {"number": 0.396, "median_distance_angstrom": 1.797}, "Ba": {"number": 0.292, "median_distance_angstrom": 2.874}, "Hf": {"number": 2.409, "median_distance_angstrom": 2.108}, "Si": {"number": 0.178, "median_distance_angstrom": 1.63}}, "Si": {"O": {"number": 4.118, "median_distance_angstrom": 1.63}}}, "spectrum": {"note": "Near and below the gap it includes the defect states that so fast a quench leaves.", "photon_energy_ev": [4.7, 5.2, 5.7, 6.2, 6.7, 7.2, 7.7, 8.2, 8.7], "epsilon_2": [0.0, 0.002, 0.044, 0.345, 1.143, 2.391, 3.658, 4.382, 4.635]}, "notes_on_the_results": {"remarks": ["1 of the 6 melts showed Bragg peaks at first, and ended amorphous only when cooled again, faster.", "HSE06's highest filled and lowest empty levels at Γ, which may be a defect's, lie 5.38, 5.57, 5.55, 5.14 eV apart in the cells. It puts the six levels on each side of the gap 1.12 eV further apart, on average, than r²SCAN does.", "Tauc's line is fitted to the cells' mean r²SCAN spectrum of independent electrons, raised by that much, where α is 30,000 to 200,000 cm⁻¹. α first reaches 10,000 cm⁻¹ at 5.80 eV and 100,000 cm⁻¹ at 6.55 eV.", "The cells' own indices are 1.967, 1.983, 1.985, 1.970, and those cells' mean density is 7.889 g/cm³."]}, "run_times": ["melt and quench on the learned potential PET-MAD-S 1.6 (with VASP's single points, to correct its pressure), 6 runs (97 to 103 atoms): 7,712 to 9,700 s each on 4 vCPUs (AMD EPYC).", "r²SCAN+rVV10 relaxation in VASP, 6 runs (97 to 103 atoms): 252 to 819 s each on 16 vCPUs (AMD EPYC, Intel Xeon).", "r²SCAN response to a field in VASP, 4 runs (100 to 103 atoms): 930 to 2,330 s each on 16 vCPUs (AMD EPYC, Intel Xeon).", "r²SCAN+rVV10 force constants in VASP, 4 runs (100 to 103 atoms): 620 to 1,050 s each on 16 vCPUs (AMD EPYC, Intel Xeon).", "r²SCAN+rVV10 elastic constants in VASP, 6 runs (97 to 103 atoms): 810 to 1,367 s each on 16 vCPUs (AMD EPYC, Intel Xeon).", "HSE06 levels in VASP, 4 runs (100 to 103 atoms): 206 to 249 s each on 16 vCPUs (Intel Xeon).", "r²SCAN optical spectrum in VASP, 4 runs (100 to 103 atoms): 601 to 921 s each on 16 vCPUs (Intel Xeon)."]}